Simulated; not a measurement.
{"formula": "YCrCl6", "space_group": "C2", "property": "magnetic ground state among collinear orders", "method": {"name": "r²SCAN+U+rVV10 (U = 1 eV on Cr)", "program": "dft", "known_error": "On oxides and halides with a U in our tests, it told rightly whether a magnet has a net moment or is an antiferromagnet in 158 of 184, missed measured ordered moments by 0.3 μB on average, and gave an order to 10 of 11 that really have none. Its competing phases and elements may have used any of our builds. Put on one zero, their energies agreed within 0.13 meV per atom in nine of ten, but about one magnetic run in fifty ended in another state."}, "notes": ["The moments are spins alone, and a site's is that within a sphere whose radius is about 0.4 of its atom's shortest bond.", "In our tests on five chlorides and bromides, the gap in r²SCAN with a U was up to 1.5 eV too narrow."], "caution": "Some of these results are doubtful; see the notes after them.", "values": {"magnetic_order": "ferromagnetic", "kind_of_order_is_decided_in_this_method": false, "net_moment_μB_per_formula_unit": 3.0, "magnetisation_T": 0.17, "site_moments_μB": {"Cr": 2.74}, "list_of_orders": [{"order": "spins opposed in all of the Cr–Cr pairs at 6.20 Å, none at 6.40 Å and all at 7.22 Å", "energy_meV_per_magnetic_atom": -0.1}, {"order": "parallel spins", "energy_meV_per_magnetic_atom": 0}, {"order": "spins opposed in none of the Cr–Cr pairs at 6.20 Å, 2/3 at 6.40 Å and all at 7.22 Å", "energy_meV_per_magnetic_atom": 0.1}, {"order": "spins opposed in all of the Cr–Cr pairs at 6.20 Å, 2/3 at 6.40 Å and all at 7.22 Å", "energy_meV_per_magnetic_atom": 0.2}]}, "structure": {"cell": {"a": 6.407, "b": 11.085, "c": 6.199, "beta": 110.13}, "sites": [["Y", "2a", 0, 0, 0], ["Cr", "2a", 0, 0.3324, 0], ["Cl", "4c", 0.2227, 0.3332, 0.7661], ["Cl", "4c", 0.2248, 0.1824, 0.2426], ["Cl", "4c", 0.2307, 0.4819, 0.2396]], "relaxed_in": "r²SCAN+U+rVV10 (U = 1 eV on Cr)", "starting_structure": "a calculated one from the Open Quantum Materials Database"}, "ground_state": {"method": "r²SCAN+U+rVV10", "program": "dft", "energy_above_hull_meV_per_atom": 33}, "notes_on_the_results": {"notes": ["By their coarse meshes of k-points, the list's energies can be several meV off.", "The lowest orders that were compared lie within 1 meV per magnetic atom of each other, so in this method the crystal would order only below about 10 K, if at all, unless other pairs of spins couple more strongly.", "The magnetic order is undecided, since the lowest states are too close to rank with confidence. One of them has opposed spins and no net moment, and the values are for another.", "No state is clearly lower than this one, of those found from seven collinear starts. The list's distances and energies, per Cr, are from rougher runs with fewer k-points, on the structure relaxed from parallel spins. With the full k-points, and relaxed only where that promised a gain, the best other state lies 0.1 meV per Cr lower. That is so slight that parallel spins are shown by convention. The gap depends on the order: in r²SCAN+U+rVV10 and on the same k-points, another state, with opposed spins and no net moment, has a gap that is 0.26 eV wider. The list leaves out further states, from +0.3 up."]}}